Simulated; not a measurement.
{"formula": "CaMgSn5", "space_group": "Cmmm", "property": "optical response and colour of a metal", "method": {"name": "r²SCAN", "program": "dft", "known_error": "In our tests on 21 metals, its reflectance near 633 nm missed the measured one by 4 percentage points in the median, but by 19 to 28 in copper, TiN and AuAl₂, and in an earlier test by 38 in VN."}, "notes": ["The spectrum is that of independent particles, without local fields or spin–orbit coupling. The free electrons' damping isn't calculated, but taken as 0.1 eV. The transitions between bands are smeared by 0.1 eV, and their lifetimes, which would smooth peaks and dips, are left out.", "A reflectance is a flat surface's at normal incidence, and the colour is that of its mirror reflection in daylight. They and ε are means over polarisations. The film is free-standing and has that mean ε, and the sunlight is AM1.5G. The sphere is far smaller than the wavelength, and a value for a range is a mean over photon energy.", "The lowest plasmon is taken as the first energy at which ε₁ rises through zero with an ε₂ under 2, or under 5 if that zero is sharp. The strongest peak of energy loss can lie far higher. Over 8 eV ε₁ often grazes zero, so the plasmon can be many eV wide, and another zero could have counted. Its energy hasn't been tested against measurement.", "The remaining notes are on the crystal's structure and ground state.", "r²SCAN puts grey tin, the reference for Sn, about 0.1 eV per atom too far below white tin, the metal (against the real difference in Mehl et al., arXiv:2010.07168). So a metal's formation energy can be about 0.1 eV too high for each Sn atom, as our fit to measured intermetallics also finds, with a wide scatter. That changes its energy above the hull only where elemental Sn is a competing phase."], "values": {"unscreened_plasma_energy_of_free_electrons_eV": 5.9, "least_unscreened_plasma_energy_over_polarisations_eV": 4.77, "polarisation_of_plasmon_and_onset": "along a", "lowest_plasmon_eV": 12.97, "interband_onset_eV": null, "reflectance_percent": {"450 nm": 77, "550 nm": 78, "633 nm": 75, "650 nm": 75}, "permittivity_at_633_nm": {"ε1": -21, "ε2": 24}, "interband_ε2": {"0.5 eV": 118, "0.75 eV": 65, "1 eV": 50, "1.25 eV": 49, "1.5 eV": 36, "2 eV": 23, "3 eV": 8.2, "5 eV": 4.0}, "plasmonic_quality_−ε1/ε2_at_633_nm": 0.88, "colour_CIELAB": {"L*": 91, "a*": -1, "b*": 0, "C*": 2}, "sunlight_absorbed_by_an_opaque_piece_percent": 23, "daylight_through_a_10_nm_film_percent": 16, "width_of_hyperbolic_range_eV": 0.0, "absorption_of_a_small_sphere_in_water_um2_per_um3": {"400 to 700 nm": 9.1, "700 to 1350 nm": 2.7}, "mean_interband_ε2_from_800_to_2500_nm": 58}, "structure": {"cell": {"a": 6.31, "b": 9.628, "c": 6.424}, "sites": [["Ca", "2a", 0, 0, 0], ["Mg", "2c", 0.5, 0, 0.5], ["Sn", "2b", 0.5, 0, 0], ["Sn", "8m", 0.25, 0.25, 0.2674]], "relaxed_in": "r²SCAN", "starting_structure": "a calculated one from the Alexandria database"}, "ground_state": {"method": "r²SCAN", "program": "dft", "energy_above_hull_meV_per_atom": 160, "magnetic_order": "none"}, "notes_on_the_results": {"notes": ["The free electrons' plasma energy is 5.90 eV (6.7 along a, 4.8 along b and 6.1 along c). The plasmon is given for light polarised along a, where the crystal conducts best. With the transitions between bands, the lowest plasmon lies at 12.97 eV, where that polarisation's ε₁ rises through zero and ε₂, with the free electrons' part, is 0.12.", "For light polarised along a, the ε₂ of the transitions between bands is already over 1 at 0.3 eV, the lowest energy that is looked at, so no onset is given. A clear window, in which it stays under 1 just above the plasmon, is looked for only where the plasmon lies under 5 eV.", "At 633 nm, by axis, ε is −28 + 17i along a, −0.30 + 30i along b and −35 + 25i along c. Depending on the polarisation, it reflects 83% along a, 60% along b and 83% along c, a contrast of 23 points.", "The absorption of a small sphere of it in water has no strong, clear peak between 0.5 and 5 eV, but rises to 121 μm² per μm³ by 5 eV. The sphere's plasmon needs ε₁ near −3.5 and a small ε₂.", "From 1.12 eV to 1.25 eV, ε₁ is negative for one polarisation and positive for another, and that is the widest of several such stretches. But to count as hyperbolic it has to be larger in size than ε₂ in both, and no such range is 0.05 eV wide. Within that stretch it comes nearest at 1.16 eV, where ε is −68 + 49i along a, 0.95 + 30i along b and −15 + 70i along c."]}, "run_times": {"this_property": ["r²SCAN single point with independent-particle optics (7 atoms, 300 k-points, 150-point k-mesh for the optics, 106 bands, k·p interpolation between the k-points): 1.7 min on 4 vCPUs (Intel Xeon)."]}}